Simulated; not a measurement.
{"formula": "Ni9Al2Te", "space_group": "P4/mmm", "property": "magnetic moments under pressure", "method": {"name": "r²SCAN, from cells of slightly less and more volume with the shape and atoms relaxed, at 0 K", "program": "dft", "known_error": "In our tests of r²SCAN on three strongly magnetic metals, the net moment's fall with pressure was within 12% of the measured one in two of them, but three times too small in YFe₂, and in 29 crystals whose d ln m/d ln V was 1 or more, another meta-GGA found no magnetic order in half, and typically differed by a factor of two in the rest."}, "notes": ["The values leave out spin–orbit coupling."], "caution": "The crystal's structure or ground state is in some doubt; see the notes after the results.", "values": {"log_moment_slope_with_log_volume": 3.42, "hydrostatic_bulk_modulus_GPa": 188}, "structure": {"cell": {"a": 3.594, "c": 10.742}, "sites": [["Ni", "1a", 0, 0, 0], ["Ni", "2e", 0, 0.5, 0.5], ["Ni", "2g", 0, 0, 0.3386], ["Ni", "4i", 0, 0.5, 0.1787], ["Al", "2h", 0.5, 0.5, 0.3423], ["Te", "1c", 0.5, 0.5, 0]], "relaxed_in": "r²SCAN", "starting_structure": "a calculated one from the Alexandria database"}, "ground_state": {"method": "r²SCAN", "program": "dft", "energy_above_hull_meV_per_atom": 75, "magnetic_order": "ferromagnetic", "kind_of_order_is_decided_in_this_method": false}, "notes_on_the_results": {"notes": ["With 2% less and more volume (steps of 0.02 in ln V), and the shape and atoms relaxed, in the same magnetic order, the pressure changes by +3.96 and −3.57 GPa, which is a bulk modulus of 188 GPa. Each 1% of volume changes a by 0.31% and c by 0.37%.", "The integral of the spin density's size, which is 0.23 μB per atom, changes by −5.97% when squeezed and by +7.70% when stretched, so d ln m/d ln V is 3.42. The net moment changes by −0.109 and +0.147 μB per formula unit.", "The remaining notes are on the crystal's structure and ground state.", "The magnetic order is undecided, since the lowest states are too close to rank with confidence. DFT often gives a metal weak moments that the real one lacks, so this one's may not be real."]}, "run_times": {"this_property": ["r²SCAN relaxation in a fixed cell, 7 runs (12 atoms, 588 k-points, spin-polarised): from 33 s to 52 s (both of those: 3 steps) on 16 vCPUs (Intel Xeon), summing to 4.6 min."]}}